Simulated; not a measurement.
{"formula": "TlSn2Br5", "space_group": "I4/mcm", "property": "band gap", "method": {"name": "HSE06, without phonons or spin–orbit coupling, but for the values that name the coupling", "program": "dft", "known_error": "In our tests on 31 oxides and halides of Zn, Cd, Ga, In, Ge, Sn or Sb, HSE06's gap was nearly always narrower than the measured one, by 0.55 eV on average."}, "notes": ["HSE06's band edges were sought on its k-mesh, at points where the ground state's bands lie at or near their edges, and where its own levels pointed to a narrower gap. So a place that symmetry doesn't fix is usually taken from those bands, and is only rough.", "The change that spin–orbit coupling makes to the gap is from HSE06 made self-consistent with it.", "In our tests on five halides of Tl or Pb, HSE06's gap with the coupling was 0.4 to 1.0 eV narrower than the measured one.", "Coordinates of k are in the reciprocal axes of the conventional cell."], "values": {"band_gap_eV": 2.99, "gap_type": "indirect", "valence_top_at": "near k = (0.67, 0.27, 0)", "conduction_bottom_at": "zone-boundary point k = (0, 0, 1)", "least_direct_gap_eV": 3.2, "least_direct_gap_at": "zone-boundary point k = (0, 0, 1)", "band_gap_with_spin_orbit_eV": 2.92, "least_direct_gap_with_spin_orbit_eV": 3.12}, "structure": {"cell": {"a": 8.291, "c": 14.249}, "sites": [["Tl", "4a", 0, 0, 0.25], ["Sn", "8h", 0.1749, 0.6749, 0], ["Br", "4c", 0, 0, 0], ["Br", "16l", 0.1604, 0.6604, 0.3606]], "relaxed_in": "r²SCAN+rVV10", "starting_structure": "a calculated one from the Materials Project"}, "ground_state": {"method": "r²SCAN+rVV10", "program": "dft", "energy_above_hull_meV_per_atom": 0, "band_gap_eV": 2.51, "band_gap_with_spin_orbit_eV": 2.45, "magnetic_order": "none"}, "run_times": {"this_property": ["HSE06 single point with band energies, 2 runs (16 atoms): 16 s (2×2×2 k-mesh, bands at 2 k-points) and 40 s (3×3×3 k-mesh, bands at 5 k-points) on 16 vCPUs (Intel Xeon).", "HSE06+SOC single point with band energies (16 atoms, 2×2×2 k-mesh, bands at 2 k-points): 51 s on 32 vCPUs (AMD EPYC).", "Together these used 42 vCPU-minutes."]}}